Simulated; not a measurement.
{"formula": "SeO2", "space_group": "P4_2/mbc", "property": "relaxed structure and ground state", "method": {"name": "r²SCAN", "program": "dft", "in_general": "The crystal is relaxed with density functional theory in a plane-wave PAW code, using r²SCAN, a meta-GGA functional, with spin. DFT starts from a learned potential's guess (PET-MAD or PET-OMat) where that lies near the starting structure, and from the starting structure too where the guess goes far. A few collinear magnetic orders are tried wherever a moment survives, and the relaxation keeps the starting symmetry unless such an order lowers it. All this is at 0 K, for perfectly ordered crystals, without zero-point energy, spin–orbit coupling, a Hubbard U or long-range dispersion forces."}, "values": {"volume_Å3_per_atom": 15.17, "density_g_per_cm3": 4.05, "formation_energy_eV_per_atom": -0.705, "cohesive_energy_eV_per_atom": 3.44, "band_gap_eV": 4.04, "least_direct_gap_eV": 4.37, "magnetic_order": "none"}, "structure": {"cell": {"a": 8.452, "c": 5.096}, "sites": [["Se", "8h", 0.1366, 0.2069, 0], ["O", "8g", 0.3583, 0.8583, 0.25], ["O", "8h", 0.0532, 0.8253, 0]], "relaxed_in": "r²SCAN", "starting_structure": "a measured one from the Crystallography Open Database", "before_relaxation": {"space_group": "P4_2/mbc", "cell": {"a": 8.362, "c": 5.061}, "sites": [["Se", "8h", 0.1337, 0.2102, 0], ["O", "8g", 0.362, 0.862, 0.25], ["O", "8h", 0.0571, 0.8249, 0]]}}, "measured": ["Measured at 286 K: a = 8.362 Å and c = 5.061 Å (Ståhl et al., Zeitschrift für Kristallographie 202, 99, 1992; COD 9008418). The relaxed volume is 2.9% larger. In the measured cell, the relaxed fractional coordinates put every atom within 0.05 Å of its measured place."], "notes_on_the_results": {"notes": ["Relaxed SeO₂: space group P4_2/mbc, 24 atoms in the primitive cell, 15.17 Å³ per atom, 4.05 g/cm³", "Neighbours: Se has 3 O (1 at 1.63 and 2 at 1.81 Å) [SeO₃ trigonal pyramid]. O1 has 2 Se at 1.81 Å (122° apart). O2 has 1 Se at 1.63 Å.", "The strongest bonds, judged by their lengths, form chains, and the shortest contact between those is Se–O at 2.81 Å.", "Formation energy: −0.705 eV per atom, from trigonal Se (space group P3_121) and O₂ molecules.", "Magnetism: no moments survive from a start with parallel spins.", "Band gap (r²SCAN): 4.04 eV, indirect, from Z to M. The least direct gap is 4.37 eV, at Z."]}, "run_times": {"this_calculation": ["r²SCAN single point (24 atoms, 24 k-points, spin-polarised): 19 s on 4 vCPUs (AMD EPYC).", "r²SCAN relaxation (24 atoms, 24 k-points, 7 steps): 26 s on 4 vCPUs (AMD EPYC).", "r²SCAN relaxation (24 atoms, 128 k-points, 2 steps): 9 s on 16 vCPUs (AMD EPYC).", "r²SCAN single point with band energies (24 atoms, 24 k-points, bands at 38 k-points): 7 s on 16 vCPUs (AMD EPYC).", "r²SCAN single point with band energies (24 atoms, 24 k-points, bands at 14 k-points): 14 s on 4 vCPUs (AMD EPYC).", "Together these used 8.2 vCPU-minutes."]}}